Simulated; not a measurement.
{"formula": "LiBiCu2F8", "space_group": "I422", "property": "effective masses", "method": {"name": "r²SCAN without spin–orbit coupling or phonons, as the bare bands' conductivity masses, averaged over each edge's carriers at 300 K", "program": "The DFT code and BoltzTraP2 26.3.1"}, "notes": ["A carrier's mass is the harmonic mean over directions.", "The distance to the next band is the least at one k-point, among the states within 0.1 eV of the edge.", "Spin–orbit coupling on its heavy atoms can change the masses markedly.", "The moments are held in their order, which a real crystal may have lost at 300 K. Another order, even of nearly the same energy, can halve or double a heavy mass.", "Values are capped at 50 mₑ. A heavier mass is only rough, and the interpolation's noise can make it far too light.", "The remaining notes are on the crystal's structure and ground state.", "r²SCAN can choose the wrong magnetic order, or give one to a crystal that really has none."], "caution": "Some of these results are doubtful; see the notes after them.", "values": {"electron_mass_mₑ": 35, "electron_masses_by_direction_mₑ": {"in the ab plane": 28, "along c": "over 50"}, "electron_density_of_states_mass_mₑ": 22, "effective_density_of_conduction_states_at_300_K_per_cm3": 2.6e+21, "distance_to_the_next_conduction_band_of_its_spin_eV": 0.0, "hole_mass_mₑ": 31, "hole_masses_by_direction_mₑ": {"in the ab plane": 22, "along c": "over 50"}, "hole_density_of_states_mass_mₑ": 16, "effective_density_of_valence_states_at_300_K_per_cm3": 1.6e+21, "distance_to_the_next_valence_band_of_its_spin_eV": 0.0}, "structure": {"cell": {"a": 5.328, "c": 10.32}, "sites": [["Li", "2a", 0, 0, 0], ["Bi", "2b", 0, 0, 0.5], ["Cu", "4d", 0, 0.5, 0.25], ["F", "16k", 0.1773, 0.3154, 0.8775]], "relaxed_in": "r²SCAN", "starting_structure": "a calculated one, made by putting other elements into a structure from the Materials Project or the Crystallography Open Database and relaxing it with the learned potential PET-OMat"}, "ground_state": {"method": "r²SCAN", "program": "dft", "energy_above_hull_meV_per_atom": 29, "magnetic_order": "antiferromagnetic"}, "notes_on_the_results": {"notes": ["Electrons: 28.1 mₑ in the ab plane and 73 along c, with a harmonic mean of 35.3. Their density-of-states mass, with all bands and valleys, is 22.3 mₑ. Two bands of one spin meet at the edge, to within 5 meV.", "Holes: 21.7 mₑ in the ab plane and 310 along c, with a harmonic mean of 31.4. Their density-of-states mass, with all bands and valleys, is 16.1 mₑ. At the edge's own wavevector, the next band of its spin lies 0.09 eV lower. Among the states within 0.1 eV of the edge, that vertical distance falls to zero.", "HSE06 puts a band edge in another valley, so the masses may differ from these.", "The gap of these bands, 2.25 eV, is well under HSE06's, 4.83, but HSE06 can overstate the gaps of such compounds, so either may be the nearer.", "The magnetic cell is twice as large as the crystal's primitive cell. That folds the bands, so the next band can be the same one, brought from another wavevector.", "The remaining notes are on the crystal's structure and ground state.", "Without a U, the gap in r²SCAN of a compound with moments on an open d shell can be several times too narrow."], "on_the_method": {"known_error": "We have no test on magnets or on bands as narrow as its electrons' and holes', whose masses depend strongly on the functional, and whose real carriers often hop as small polarons."}}, "run_times": {"this_property": ["r²SCAN single point with band energies, 5 runs (24 atoms, 128 k-points, spin-polarised): from 14 s (bands at 1 k-point) to 2.9 min (bands at 320 k-points) on 16 vCPUs (Intel Xeon), summing to 7.3 min.", "BoltzTraP2, band interpolation and Boltzmann transport (24 atoms, 16 bands, 135 irreducible k-points): 4 s on 4 vCPUs (AMD EPYC).", "Together these used 2.0 vCPU-hours."]}}